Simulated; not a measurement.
{"material": "ZrO2 with Si on 6.25% of the cation sites, as a (111) film at 0% biaxial strain", "series": ["Fluorite oxides with 2 Si on cation sites, in a cell of 32 formula units, as a (111) film at 0% strain: the host changes", "ZrO2 with 2 X on cation sites, in a cell of 32 formula units, as a (111) film at 0% strain: the element X changes", "ZrO2 with n Si on cation sites, in a cell of 32 formula units, as a (111) film at 0% strain: the number n changes", "ZrO2 with 2 Si on cation sites, in a cell of 32 formula units, as a (111) film: the strain changes"], "method": "Plane-wave PAW DFT in our DFT code, with static nuclei, in a neutral periodic cell of 32 formula units, Zr30Si2O64. Structures were searched with the learned potential PET-MAD, which also proposed the steps, and relaxed on r²SCAN+rVV10's forces at the k-point (¼, ¼, ¼). Values in r²SCAN, PBEsol and LDA are each relaxed again in that functional, on its own lattice, and HSE06's are single points on the r²SCAN+rVV10 structures. Energies, gaps and charges are taken on four k-points that include Γ, after a search for lower electronic states, which also tries spin in the main method, and in the others if the gap is narrow. A gap is between the last filled and the first empty level there, a defect's included. The smooth cutoff is centred at 570 eV, or 510 eV in HSE06. The film is a bulk cell with no surfaces, whose plane is held at this strain from the same composition's stress-free polar phase (positive is tensile). It can stretch and shear out of that plane. The polar phase's long axis is a, its polar and spacer layers alternate along b, and its polar axis is c. Space groups are those of the pure oxides. The starting state was tested for a plateau by relaxing its atoms further, towards 0.001 eV/Å, and then its cell if they moved, and any fall of over 0.5 meV per formula unit was kept. The reversed states and any minimum on a route weren't tested so. The cations are in one fixed quasi-random arrangement. Coordinations are Hoppe's effective ones, with their weighted bond lengths. The dopants' and vacancies' sites aren't searched again in the reversed state, so it can differ in energy. Uniform reversal is a climbing elastic band on which the rows of anions along c are held in step, as is the ions' net shift along a and b. The atoms are otherwise free. A barrier is its top over the starting state. That top wasn't tested for a second unstable direction, so a lower way may lie beside it. The polarisation is half the charge that a reversal moves along c, by Berry phases. Those phases, and the images' and the reversed state's energies, are at (¼, ¼, ¼). The steepest slope is the field along c at which the band's own path would run downhill throughout. Nothing is relaxed in a field, so it only estimates the intrinsic coercive field. Real films switch by nuclei and moving walls, at lower fields. The free path holds no atoms, and its barrier depends on the cell's size. It was searched with PET-MAD, on which its way between the saddles rests. The other methods have only the saddle that is highest in the main one.", "known_errors": ["The checks against measurements give mean differences, for r²SCAN+rVV10 unless another method is named. Our marks were set beforehand. A value's is in brackets, and changes between compositions or stresses have to be within 50% of their size, with 80% going the right way.", "The polarisation by the tetragonal route, against spontaneous ones inferred from Y-doped HfO2 films: 12% off on 3 values (mark 20%). This met our marks.", "That polarisation, against √3 times the remanent one of (111) HfO2 films with Ce, Y or Zr: 2.1 times as large on 5 values (mark 20%); the changes are 46% off; 2 of 2 go the right way. This missed our marks. A remanent value counts only the part of a film that is polar and switches.", "The steepest slope of a uniform reversal's energy against its polarisation, on the route where it's least, against the coercive fields along c of (111) HfO2 films with Ce, Y or Zr: 7.7 times as large on 5 values (mark 50%). This missed our marks. Films switch by nuclei and moving walls.", "Barriers have no measured values. Other dopants weren't checked, nor the effects of vacancies or strain.", "VASP's r²SCAN+rVV10 differs by 4% on 22 barriers (of 74 meV per formula unit on average).", "In undoped crystals, on 24 barriers (of 106 meV per formula unit on average), the differences from the RPA are 5% for r²SCAN+rVV10, 7% for r²SCAN, 5% for PBEsol, 9% for LDA and 12% for HSE06.", "The free path is searched twice, the second time harder, and the lower sound one is kept. ", "Our DFT code warns that the Berry phases' mesh is coarse, but 2×2×4 k-points changed 15 polarisations by 0.3% at most.", "Another quasi-random arrangement of the dopants changed 48 uniform barriers by 11% on average, and 37 meV per formula unit at most."], "doubts": ["Some of these results are doubtful; see the notes after them."], "starting_state": {"r²SCAN+rVV10": {"a_b_c_A": [5.29, 5.052, 5.056], "angles_deg": [90.0, 90.2, 90.1], "volume_per_cation_site_A3": 33.78, "by_element": {"Si": {"coordination": 4.8, "bond_A": 1.734, "bader_charge_e": 3.3}, "Zr": {"coordination": 6.4, "bond_A": 2.131, "bader_charge_e": 2.69}, "O": {"coordination": 3.0, "bond_A": 2.083, "bader_charge_e": -1.36}}, "mean_anion_shifts_from_fluorite_A": {"tetragonal_along_a": 0.386, "polar_along_c": 0.218, "antipolar_along_c": 0.231}, "mean_stress_in_the_plane_GPa": -0.9}, "gap_eV": {"r²SCAN+rVV10": 4.28, "HSE06": 5.42}}, "uniform_reversal": {"by the tetragonal structure": {"motion": "The threefold oxygens go back through their fluorite sites, and the same layers end polar.", "no_band_to_a_reversed_state": "In r²SCAN+rVV10 the reversed state relaxed to a structure nearer to the tetragonal phase. It ended 0.34 Å rms from the pure tetragonal phase, with 1 atom over 0.7 Å from its sites, and 15% of the way to the monoclinic phase.", "barrier_to_the_tetragonal_phase_meV_per_formula_unit": {"r²SCAN+rVV10": 6.3, "HSE06": 7.2}, "r²SCAN+rVV10": {"tetragonal_minimum": "yes", "anions'_mean_travel_against_the_cations_A": 0.185, "effective_charge_of_an_anion_over_that_travel_e": -1.92, "images": {"charge_switched_uC_per_cm2": [0.0, 4.4, 11.0, 15.6, 20.9, 27.0, 33.7], "energy_meV_per_formula_unit": [0.0, 2.8, 6.3, 3.3, -4.7, -13.3, -17.4], "largest_force_left_eV_per_A": 0.02}}, "top": {"r²SCAN+rVV10": {"a_b_c_A": [5.266, 5.061, 5.068], "angles_deg": [89.8, 90.4, 90.3], "volume_per_cation_site_A3": 33.77, "by_element": {"Si": {"coordination": 4.3, "bond_A": 1.698, "bader_charge_e": 3.3}, "Zr": {"coordination": 6.2, "bond_A": 2.126, "bader_charge_e": 2.69}, "O": {"coordination": 2.9, "bond_A": 2.074, "bader_charge_e": -1.36}}, "mean_anion_shifts_from_fluorite_A": {"tetragonal_along_a": 0.352, "polar_along_c": 0.154, "antipolar_along_c": 0.136}, "mean_stress_in_the_plane_GPa": -1.1}, "gap_eV": {"r²SCAN+rVV10": 4.52, "HSE06": 5.65}}}, "with the layers changing roles": {"motion": "The spacer layers turn polar as the polar ones turn into spacers. Halfway is the Pbcn structure, or the tetragonal one where the antipolar shift vanishes.", "barrier_meV_per_formula_unit": {"r²SCAN+rVV10": 14.0, "r²SCAN": 17.1, "PBEsol": 13.6, "LDA": 11.2, "HSE06": 15.2}, "polarisation_uC_per_cm2": {"r²SCAN+rVV10": 40.5, "r²SCAN": 38.4, "PBEsol": 42.0, "LDA": 44.3}, "steepest_slope_as_a_field_there_and_back_MV_per_cm": {"r²SCAN+rVV10": [13.3, 13.2], "r²SCAN": [16.5, 15.5], "PBEsol": [12.4, 9.9], "LDA": [9.2, 7.1]}, "reversed_state's_energy_meV_per_formula_unit": {"r²SCAN+rVV10": 0.0, "r²SCAN": 0.0, "PBEsol": 0.0, "LDA": 0.0}, "antipolar_shift_near_halfway_A": {"r²SCAN+rVV10": 0.03, "r²SCAN": 0.03, "PBEsol": 0.03, "LDA": 0.03}, "r²SCAN+rVV10": {"note": "A structure on the way lies below both polar states, so they're only metastable against it.", "polarisation_normal_to_the_film_uC_per_cm2": 23.7, "anions'_mean_travel_against_the_cations_A": 0.437, "effective_charge_of_an_anion_over_that_travel_e": -1.96, "images": {"charge_switched_uC_per_cm2": [0.0, 6.6, 7.6, 11.7, 17.0, 23.5, 30.4, 37.1, 43.8, 50.5, 57.7, 64.2, 71.9, 74.3, 78.3, 81.1], "energy_meV_per_formula_unit": [0.0, 13.8, 12.6, 12.1, 10.7, 6.1, -2.2, -9.1, -9.0, -2.1, 6.3, 10.8, 12.3, 14.0, 5.1, 0.0], "largest_force_left_eV_per_A": 0.08}}, "top": {"r²SCAN+rVV10": {"a_b_c_A": [5.308, 5.038, 5.051], "angles_deg": [90.2, 90.1, 90.1], "volume_per_cation_site_A3": 33.76, "by_element": {"Si": {"coordination": 4.8, "bond_A": 1.772, "bader_charge_e": 3.3}, "Zr": {"coordination": 6.3, "bond_A": 2.126, "bader_charge_e": 2.69}, "O": {"coordination": 3.0, "bond_A": 2.085, "bader_charge_e": -1.36}}, "mean_anion_shifts_from_fluorite_A": {"tetragonal_along_a": 0.39, "polar_along_c": -0.185, "antipolar_along_c": 0.225}, "mean_stress_in_the_plane_GPa": -0.2}, "gap_eV": {"r²SCAN+rVV10": 4.41, "HSE06": 5.55}}}, "across the cation planes": {"motion": "The threefold oxygens go on through a plane of cations, by the Pbcm structure. That moves charge the opposite way to the other two routes.", "barrier_meV_per_formula_unit": {"r²SCAN+rVV10": 172.3, "r²SCAN": 184.2, "PBEsol": 173.0, "LDA": 165.3, "HSE06": 202.0}, "polarisation_uC_per_cm2": {"r²SCAN+rVV10": 79.6, "r²SCAN": 81.0, "PBEsol": 78.7, "LDA": 78.4}, "steepest_slope_as_a_field_there_and_back_MV_per_cm": {"r²SCAN+rVV10": [18.9, 20.0], "r²SCAN": [19.9, 20.2], "PBEsol": [17.1, 19.3], "LDA": [17.0, 19.7]}, "reversed_state's_energy_meV_per_formula_unit": {"r²SCAN+rVV10": 0.2, "r²SCAN": 0.2, "PBEsol": 0.2, "LDA": 0.3}, "r²SCAN+rVV10": {"polarisation_normal_to_the_film_uC_per_cm2": 46.5, "anions'_mean_travel_against_the_cations_A": 0.829, "effective_charge_of_an_anion_over_that_travel_e": -2.02, "images": {"charge_switched_uC_per_cm2": [0.0, 8.3, 17.6, 29.4, 44.8, 61.5, 80.6, 98.7, 114.3, 129.1, 140.1, 150.1, 159.1], "energy_meV_per_formula_unit": [0.0, 10.7, 45.7, 80.2, 126.1, 159.4, 172.1, 160.4, 130.1, 86.0, 50.9, 11.7, 0.2], "largest_force_left_eV_per_A": 0.04}}, "top": {"r²SCAN+rVV10": {"a_b_c_A": [5.32, 4.984, 5.036], "angles_deg": [91.0, 90.1, 90.5], "volume_per_cation_site_A3": 33.37, "by_element": {"Si": {"coordination": 3.9, "bond_A": 1.671, "bader_charge_e": 3.28}, "Zr": {"coordination": 6.1, "bond_A": 2.129, "bader_charge_e": 2.67}, "O": {"coordination": 2.8, "bond_A": 2.06, "bader_charge_e": -1.36}}, "mean_anion_shifts_from_fluorite_A": {"tetragonal_along_a": 0.374, "polar_along_c": 0.635, "antipolar_along_c": 0.635}, "mean_stress_in_the_plane_GPa": 1.7}, "gap_eV": {"r²SCAN+rVV10": 4.35, "HSE06": 5.41}}}}, "easiest_uniform_route": {"r²SCAN+rVV10": "with the layers changing roles", "r²SCAN": "with the layers changing roles", "PBEsol": "with the layers changing roles", "LDA": "with the layers changing roles", "HSE06": "with the layers changing roles"}, "lowest_free_path_found": {"search": "PET-MAD relaxed 8 paths, towards 2 reversed states. The one that was kept, by its r²SCAN+rVV10 top, began as the route with the layers changing roles, taken as a moving front. It has 2 high summits in PET-MAD, of which r²SCAN+rVV10 refined 2.", "barrier_meV_per_formula_unit": {"r²SCAN+rVV10": 4.5, "PBEsol": 7.5, "LDA": 5.8, "HSE06": 5.4}, "PET-MAD": {"deepest_well_on_the_way_under_both_polar_states_meV_per_formula_unit": 31}, "r²SCAN+rVV10": {"barrier_eV_per_cell": 0.14, "barrier_over_the_lowest_uniform_one": 0.32, "rows_of_oxygen_at_the_top": {"under a fifth of the way": 0, "on their way": 7, "over four fifths of the way": 9}}, "top": {"r²SCAN+rVV10": {"a_b_c_A": [5.269, 5.06, 5.071], "angles_deg": [89.8, 90.3, 90.3], "volume_per_cation_site_A3": 33.8, "by_element": {"Si": {"coordination": 4.3, "bond_A": 1.702, "bader_charge_e": 3.3}, "Zr": {"coordination": 6.2, "bond_A": 2.127, "bader_charge_e": 2.69}, "O": {"coordination": 2.9, "bond_A": 2.075, "bader_charge_e": -1.36}}, "mean_anion_shifts_from_fluorite_A": {"tetragonal_along_a": 0.359, "polar_along_c": -0.164, "antipolar_along_c": 0.148}, "mean_stress_in_the_plane_GPa": -0.9}, "gap_eV": {"r²SCAN+rVV10": 4.5, "HSE06": 5.64}}}, "changes": {"from": "ZrO2 with Si on 6.25% of the cation sites, stress-free", "the barrier to uniform reversal with the layers changing roles, in meV per formula unit": {"r²SCAN+rVV10": 0.9, "r²SCAN": -0.1, "PBEsol": -2.3, "LDA": -0.9, "HSE06": 0.8, "methods_agree_on_the_sign": "too close to tell", "note": "The other case's record lists a doubt on this."}, "the barrier to uniform reversal across the cation planes, in meV per formula unit": {"r²SCAN+rVV10": 4.0, "r²SCAN": 3.8, "PBEsol": 3.5, "LDA": -1.0, "HSE06": 3.1, "methods_agree_on_the_sign": "too close to tell"}, "the barrier on the lowest free path found, in meV per formula unit": {"r²SCAN+rVV10": 0.1, "PBEsol": 1.8, "LDA": 4.8, "HSE06": 0.9, "methods_agree_on_the_sign": "too close to tell among these, but there is no value in r²SCAN", "note": "The other case's record lists a doubt on this."}, "the polarisation that reverses across the cation planes, in μC/cm²": {"r²SCAN+rVV10": -0.3, "r²SCAN": -0.3, "PBEsol": -0.3, "LDA": -0.4, "methods_agree_on_the_sign": "too close to tell"}}, "r²SCAN+rVV10_structure_at_the_top_with_the_layers_changing_roles": {"cell_A": [[10.615, -0.021, -0.019], [0.003, 10.076, -0.019], [0.003, -0.021, 10.102]], "fractional_positions": {"Si": "0.0307 0.0052 0.0150; 0.2338 0.5142 0.2745", "Zr": "0.0193 0.9955 0.5358; 0.9778 0.2385 0.2606; 0.9877 0.2609 0.7739; 0.0098 0.4910 0.0334; 0.0147 0.5068 0.5181; 0.9802 0.7654 0.2795; 0.9906 0.7691 0.7956; 0.2255 0.9961 0.2690; 0.2397 0.0000 0.7795; 0.2559 0.2678 0.0352; 0.2639 0.2649 0.5141; 0.2357 0.4911 0.7736; 0.2565 0.7447 0.0189; 0.2601 0.7548 0.5248; 0.5035 0.9962 0.0275; 0.5088 0.9891 0.5293; 0.4888 0.2532 0.2769; 0.4814 0.2614 0.7760; 0.5115 0.4953 0.0305; 0.5197 0.4937 0.5253; 0.4814 0.7508 0.2768; 0.4873 0.7568 0.7763; 0.7261 0.9883 0.2827; 0.7315 0.0006 0.7769; 0.7562 0.2485 0.0207; 0.7692 0.2589 0.5273; 0.7439 0.4964 0.2754; 0.7385 0.4949 0.7801; 0.7577 0.7587 0.0292; 0.7698 0.7610 0.5389", "O": "0.1666 0.0949 0.0950; 0.0773 0.1122 0.3715; 0.1781 0.1040 0.6163; 0.0621 0.0955 0.8687; 0.0985 0.3485 0.1445; 0.1785 0.4009 0.3848; 0.1100 0.3624 0.6409; 0.1368 0.3627 0.8972; 0.1770 0.5947 0.1393; 0.0842 0.6162 0.3665; 0.1776 0.6016 0.6180; 0.0899 0.6181 0.8916; 0.0715 0.8902 0.1483; 0.1389 0.8667 0.4016; 0.1156 0.8599 0.6601; 0.1424 0.8795 0.9175; 0.4166 0.1593 0.1074; 0.3193 0.1474 0.3537; 0.4251 0.1509 0.6108; 0.3200 0.1576 0.8642; 0.3380 0.4107 0.1700; 0.4157 0.3671 0.4131; 0.3608 0.3936 0.6476; 0.3856 0.3940 0.9029; 0.4262 0.6583 0.0980; 0.3237 0.6259 0.3520; 0.4302 0.6561 0.6012; 0.3262 0.6515 0.8533; 0.3402 0.8827 0.1508; 0.3868 0.8781 0.4026; 0.3600 0.8887 0.6527; 0.3893 0.8869 0.9020; 0.6700 0.0952 0.1084; 0.5642 0.0898 0.3580; 0.6791 0.0927 0.6007; 0.5690 0.1009 0.8585; 0.6033 0.3611 0.1541; 0.6570 0.3645 0.4034; 0.6137 0.3587 0.6558; 0.6374 0.3619 0.9059; 0.6754 0.5966 0.1096; 0.5763 0.5930 0.3530; 0.6808 0.5990 0.6133; 0.5762 0.5991 0.8610; 0.5912 0.8638 0.1542; 0.6379 0.8512 0.4080; 0.6127 0.8613 0.6569; 0.6411 0.8657 0.9056; 0.9297 0.1173 0.0929; 0.8177 0.1503 0.3506; 0.9290 0.1542 0.6063; 0.8171 0.1644 0.8446; 0.8523 0.3713 0.1481; 0.9094 0.3795 0.3968; 0.8620 0.3939 0.6508; 0.8908 0.3954 0.9004; 0.9195 0.6365 0.1255; 0.8330 0.6419 0.3797; 0.9343 0.6579 0.6216; 0.8298 0.6601 0.8620; 0.8296 0.8596 0.1785; 0.8892 0.8935 0.4153; 0.8663 0.8939 0.6706; 0.9097 0.9021 0.9361"}}, "notes_on_the_results": {"doubts": ["In r²SCAN no saddle was found near the free path's top, so it has no value there.", "In PET-MAD the free path passes through a structure 31 meV per formula unit below both polar states. The barrier that is given counts from the start, and the climb out of that structure is larger."]}, "run_times": ["tighter r²SCAN+rVV10 relaxations of the phases in our DFT code, 6 runs (96 atoms): 40 to 234 s each on 8 vCPUs (AMD EPYC, Intel Xeon).", "one route's r²SCAN+rVV10 relaxations and elastic bands in our DFT code, with starts and steps from PET-MAD, 3 runs (96 atoms): 797 to 2,688 s each on 8 vCPUs (Intel Xeon).", "a search for paths with PET-MAD, and its r²SCAN+rVV10 saddles in our DFT code, 2 runs (96 atoms): 1,363 to 1,484 s each on 16 vCPUs (Intel Xeon).", "r²SCAN+rVV10 single points in our DFT code, with a search for lower electronic states and Bader charges (96 atoms): 2,025 s on 8 vCPUs (Intel Xeon).", "the phases, bands and saddle relaxed again in r²SCAN, in our DFT code, with steps from PET-MAD (96 atoms): 2,053 s on 8 vCPUs (Intel Xeon).", "tighter r²SCAN relaxations of the phases in our DFT code (96 atoms): 378 s on 8 vCPUs (Intel Xeon).", "r²SCAN single points in our DFT code, with a search for lower electronic states (96 atoms): 1,913 s on 8 vCPUs (Intel Xeon).", "the phases, bands and saddle relaxed again in PBEsol, in our DFT code, with steps from PET-MAD (96 atoms): 1,481 s on 8 vCPUs (Intel Xeon).", "tighter PBEsol relaxations of the phases in our DFT code (96 atoms): 294 s on 8 vCPUs (AMD EPYC).", "PBEsol single points in our DFT code, with a search for lower electronic states (96 atoms): 175 s on 8 vCPUs (Intel Xeon).", "the phases, bands and saddle relaxed again in LDA, in our DFT code, with steps from PET-MAD (96 atoms): 1,408 s on 8 vCPUs (Intel Xeon).", "tighter LDA relaxations of the phases in our DFT code (96 atoms): 176 s on 8 vCPUs (AMD EPYC).", "LDA single points in our DFT code, with a search for lower electronic states (96 atoms): 303 s on 8 vCPUs (Intel Xeon).", "HSE06 single points in our DFT code, with a search for lower electronic states (96 atoms): 3,824 s on 16 vCPUs (Intel Xeon).", "r²SCAN+rVV10 single points in our DFT code, with a search for lower electronic states and Berry phases (96 atoms): 1,646 s on 8 vCPUs (Intel Xeon).", "r²SCAN single points in our DFT code, with a search for lower electronic states and Berry phases (96 atoms): 1,746 s on 8 vCPUs (Intel Xeon).", "PBEsol single points in our DFT code, with a search for lower electronic states and Berry phases (96 atoms): 377 s on 8 vCPUs (Intel Xeon).", "LDA single points in our DFT code, with a search for lower electronic states and Berry phases (96 atoms): 545 s on 8 vCPUs (Intel Xeon)."]}